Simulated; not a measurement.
{"formula": "Cs3TlAs2", "space_group": "Ibam", "property": "Bader charges", "method": {"name": "r²SCAN+rVV10, with Bader's analysis of the density", "program": "our DFT code", "known_error": "In our tests on over 100 crystals, our DFT code's and VASP's mean charges of an element differed by 0.01 e in the median, and by about 0.3 e at most, in perchlorates, where our DFT code's match a calculation with all the electrons."}, "notes": ["A Bader charge is not an oxidation state: in a salt it's usually smaller, and in an alloy it also counts how the atoms share the space.", "Our own script averages the atoms' charges, and gives any maximum of the density on a bond between two like atoms of a non-metal or metalloid to those atoms.", "The values leave out spin–orbit coupling.", "The remaining notes are on the crystal's structure and ground state.", "Without spin–orbit coupling, a narrow gap in r²SCAN+rVV10 of a compound of Sb, Te, Hg or Tl can be too wide as well as too narrow."], "structure": {"cell": {"a": 8.373, "b": 15.733, "c": 7.329}, "sites": [["Cs", "4a", 0, 0, 0.25], ["Cs", "8j", 0.2197, 0.3257, 0], ["Tl", "4b", 0.5, 0, 0.25], ["As", "8j", 0.1799, 0.5959, 0]], "relaxed_in": "r²SCAN+rVV10", "starting_structure": "a calculated one from the Alexandria database"}, "values": {"mean_charges_e": {"Cs": 0.69, "Tl": 0.26, "As": -1.16}, "mean_basin_volumes_Å3": {"Cs": 41.2, "Tl": 26.5, "As": 43.8}}, "ground_state": {"method": "r²SCAN+rVV10", "program": "our DFT code", "energy_above_hull_meV_per_atom": 30, "magnetic_order": "none"}, "run_times": {"this_property": ["Our DFT code, r²SCAN+rVV10 single point with Bader charges (12 atoms, 75 k-points): 56 s on 4 vCPUs (Intel Xeon)."]}}